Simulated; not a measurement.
{"material": "Ca₅Sb₃ on Si(110)", "family": "metallic compounds on silicon and germanium", "design": {"semiconductor": "Si", "face": "(110)", "contact": "Ca5Sb3"}, "name": "Ca₅Sb₃ on Si(110)", "semiconductor": "Si", "semiconductor_face": "(110)", "contact": "Ca5Sb3", "contact_structure": "relaxed from COD 4002403", "contact_space_group": "P6_3/mcm", "spin": "none, so any magnetic order is left out", "terminating_element": null, "segregated_element": null, "method": "Periodic cells of alternating semiconductor and contact, each with two interfaces and its own orientation of the contact, which takes the strain. The learned potential PET-MAD chose each cell's endings and arrangement. Our DFT code then relaxed all but the semiconductor's middle in r²SCAN (PAW, 480 eV). A barrier joins r²SCAN's Fermi level to the bulk's HSE06 band edges through the electrostatic potential in that middle, with spin–orbit coupling in the valence edge. It and the interface energy are means of the cell's two interfaces. The interface energy is against the bulk semiconductor and the strained contact, whose strain energy is the learned potential's, at the chemical potentials given, which are in the middle of any range that is left free, and against the pure element for any added atoms. That with no reservoir has each cell at the potentials that favour it least, of those that the two crystals allow. A relaxation has settled once its forces are under 0.12 eV/Å and the next step promises under 0.03 eV, or once they are under 0.35 eV/Å and two steps have gained under 0.03 eV.", "check_against_measurements": {"summary": "This method failed its comparison with measurements on such contacts. Against published barriers of 12 compound contacts on Si and Ge, half of them sputtered nitrides and most with one reading, it was 0.30 eV off (root mean square). The difference between two contacts was 0.36 eV off, which is worse than the 0.26 eV of predicting none, and had the right sign in only 7 of 18 pairs that differ by 0.2 eV or more. Three of the nitrides, including the worst miss, had an amorphous layer at the interface, which the calculation lacks, but it fails without them too. SiGe and interface energies are unchecked. So these values are this method's, and aren't known to be a real contact's.", "properties": {}}, "notes": ["with one cell, the barrier is that of the arrangement found, and another search could give a different one", "every interface is clean and at 0 K; the search lets the outer 3 to 4 Å of each crystal mix, which for a reactive metal can take up most or all of the contact, as that may be only 11 Å thick", "the search is short and can miss the lowest arrangement, and the barriers have no image lowering or band bending", "the k-mesh is shifted to leave out the zone's centre, so states at a band's very edge aren't sampled; a negative barrier means that the Fermi level lies in the band, and its size is rough", "VASP supplied the band edges' small steps from the k-mesh to the true extrema, and the spin–orbit shift"], "electron_barrier_eV": 0.36, "hole_barrier_eV": 0.76, "hse06_band_gap_eV": 1.12, "interface_energy_J_per_m2": 0.58, "interface_energy_with_no_reservoir_J_per_m2": 1.3, "values_are": "means over the cells", "cells_without_a_result": 0, "barrier_standard_error_eV": 0.23, "barrier_standard_error_is": "from the difference between a cell's two interfaces", "chemical_potentials_against_the_elements_eV": {"Si": 0.0, "Ca": -0.94, "Sb": -1.56}, "cells": [{"contact_face": "(10-10)", "contact_strains_percent": [4.0, -4.7], "area_angstrom2": 62.8, "formula": "Ca26Sb12Si75", "electron_barrier_eV": 0.36, "hole_barrier_eV": 0.76, "interface_energy_J_per_m2": 0.58, "rough_electron_barriers_at_the_semiconductors_upper_and_lower_faces_from_the_field_in_its_middle_eV": [0.58, 0.13], "k_mesh": [4, 4, 1], "largest_force_eV_per_angstrom": 0.069, "relaxation_settled": true, "thickest_mixed_layer_angstrom": 0.6, "contact_atoms": 38, "contact_atoms_over_3.6_angstrom_from_the_semiconductors": 27, "structure_from_the_learned_potential": {"lattice_angstrom": [[3.846, 5.44, 0.0], [-7.693, 5.44, 0.0], [-0.199, 0.945, 42.783]], "species": ["Ca", "Sb", "Sb", "Ca", "Ca", "Ca", "Si", "Si", "Ca", "Ca", "Si", "Si", "Si", "Si", "Si", "Si", "Si", "Si", "Si", "Si", "Si", "Si", "Si", "Si", "Si", "Si", "Si", "Si", "Si", "Si", "Si", "Si", "Si", "Si", "Si", "Si", "Si", "Si", "Si", "Si", "Si", "Si", "Si", "Si", "Si", "Si", "Si", "Si", "Si", "Si", "Si", "Si", "Si", "Si", "Si", "Si", "Si", "Si", "Si", "Si", "Si", "Si", "Si", "Si", "Si", "Si", "Si", "Si", "Si", "Si", "Si", "Si", "Si", "Si", "Si", "Si", "Si", "Si", "Si", "Si", "Si", "Si", "Si", "Ca", "Ca", "Ca", "Ca", "Sb", "Ca", "Ca", "Sb", "Ca", "Ca", "Ca", "Ca", "Sb", "Sb", "Sb", "Sb", "Ca", "Ca", "Ca", "Ca", "Ca", "Sb", "Sb", "Ca", "Ca", "Ca", "Ca", "Ca", "Sb", "Sb"], "cartesian_positions_angstrom": [[-1.695, 3.887, -14.008], [1.783, 3.56, -14.04], [-5.08, 4.244, -14.06], [0.285, 6.536, -13.625], [0.222, 0.582, -12.825], [-3.643, 7.13, -12.46], [-1.734, 4.895, -11.218], [-1.743, 2.505, -11.616], [1.219, 3.746, -10.982], [-4.512, 3.613, -11.154], [-5.73, 6.608, -9.896], [-3.854, 10.611, -9.823], [1.95, 6.704, -9.655], [-1.997, 7.22, -9.494], [-3.589, 5.614, -9.448], [-0.257, 5.662, -9.445], [-5.755, 8.052, -7.855], [-3.901, 9.54, -7.729], [-1.914, 8.348, -7.521], [-1.911, 2.639, -7.702], [-3.748, 4.108, -7.645], [-0.011, 4.026, -7.732], [-1.886, 6.813, -5.747], [-5.789, 6.8, -5.821], [-1.931, 1.343, -5.753], [-3.819, 5.485, -5.749], [-0.029, -0.006, -5.784], [0.011, 5.403, -5.789], [-3.846, 4.08, -3.846], [-3.846, 9.519, -3.846], [0.0, 4.08, -3.846], [-1.923, 8.159, -3.846], [1.923, 2.72, -3.846], [-1.923, 2.72, -3.846], [-1.923, 6.8, -1.923], [-5.77, 6.8, -1.923], [-1.923, 1.36, -1.923], [-3.846, 5.44, -1.923], [0.0, 0.0, -1.923], [0.0, 5.44, -1.923], [-3.846, 4.08, 0.0], [-3.846, 9.519, 0.0], [0.0, 4.08, 0.0], [-1.923, 8.159, 0.0], [1.923, 2.72, 0.0], [-1.923, 2.72, 0.0], [-1.923, 6.8, 1.923], [-5.77, 6.8, 1.923], [-1.923, 1.36, 1.923], [-3.846, 5.44, 1.923], [0.0, 0.0, 1.923], [0.0, 5.44, 1.923], [-3.846, 4.08, 3.846], [-3.846, 9.519, 3.846], [0.0, 4.08, 3.846], [-1.923, 8.159, 3.846], [1.923, 2.72, 3.846], [-1.923, 2.72, 3.846], [-1.931, 6.796, 5.774], [-5.779, 6.8, 5.766], [-1.915, 1.357, 5.771], [-3.857, 5.439, 5.754], [0.0, -0.012, 5.778], [-0.002, 5.444, 5.79], [-3.858, 4.041, 7.642], [1.901, 2.732, 7.681], [-1.914, 2.726, 7.688], [-3.855, 9.508, 7.712], [-1.933, 8.121, 7.722], [0.002, 4.108, 7.746], [-3.888, 5.423, 9.513], [-5.792, 6.784, 9.567], [3.807, 5.447, 9.637], [-1.939, 1.439, 9.66], [-1.93, 6.729, 9.653], [0.05, 5.407, 9.751], [-4.138, 4.179, 11.465], [-1.897, 2.884, 11.534], [-5.626, 7.977, 11.578], [-2.042, 8.026, 11.6], [-3.867, 9.591, 11.609], [0.17, 4.128, 11.796], [-4.944, 5.871, 13.083], [-0.086, 1.268, 13.419], [-2.118, 5.067, 13.45], [0.146, 7.296, 13.485], [-3.615, 8.344, 14.106], [-1.816, 2.787, 15.911], [-4.606, 4.851, 15.887], [0.92, 4.739, 15.893], [-1.71, 6.816, 16.108], [0.023, 1.425, 17.971], [-3.688, 8.214, 18.025], [-1.815, 4.816, 18.563], [0.146, 7.532, 18.544], [1.539, 4.476, 18.942], [-5.206, 5.19, 18.926], [-2.289, 7.204, 20.861], [-1.358, 2.453, 20.854], [-3.756, 10.273, 21.193], [-5.678, 7.553, 21.178], [-3.834, 4.202, 21.698], [0.162, 5.461, 21.718], [-3.003, 7.681, 23.836], [2.036, 4.134, 23.816], [-5.697, 5.529, 23.812], [-0.656, 1.975, 23.828], [-3.889, 4.157, 25.927], [0.206, 5.481, 25.941], [-5.668, 7.562, 26.616], [-3.769, 10.28, 26.582], [-2.295, 7.236, 26.764], [-1.374, 2.438, 26.743]]}, "structure_relaxed_in_r2scan": {"lattice_angstrom": [[3.846, 5.44, 0.0], [-7.693, 5.44, 0.0], [-0.071, 0.913, 42.694]], "species": ["Ca", "Sb", "Sb", "Ca", "Ca", "Ca", "Si", "Si", "Ca", "Ca", "Si", "Si", "Si", "Si", "Si", "Si", "Si", "Si", "Si", "Si", "Si", "Si", "Si", "Si", "Si", "Si", "Si", "Si", "Si", "Si", "Si", "Si", "Si", "Si", "Si", "Si", "Si", "Si", "Si", "Si", "Si", "Si", "Si", "Si", "Si", "Si", "Si", "Si", "Si", "Si", "Si", "Si", "Si", "Si", "Si", "Si", "Si", "Si", "Si", "Si", "Si", "Si", "Si", "Si", "Si", "Si", "Si", "Si", "Si", "Si", "Si", "Si", "Si", "Si", "Si", "Si", "Si", "Si", "Si", "Si", "Si", "Si", "Si", "Ca", "Ca", "Ca", "Ca", "Sb", "Ca", "Ca", "Sb", "Ca", "Ca", "Ca", "Ca", "Sb", "Sb", "Sb", "Sb", "Ca", "Ca", "Ca", "Ca", "Ca", "Sb", "Sb", "Ca", "Ca", "Ca", "Ca", "Ca", "Sb", "Sb"], "cartesian_positions_angstrom": [[-1.796, 3.913, -13.982], [1.637, 3.626, -14.038], [-5.185, 4.266, -14.085], [0.142, 6.626, -13.646], [0.107, 0.667, -12.891], [-3.676, 7.187, -12.643], [-1.828, 4.894, -11.171], [-1.901, 2.534, -11.569], [1.207, 3.8, -10.99], [-4.727, 3.797, -11.172], [-5.745, 6.648, -9.904], [-3.845, 10.626, -9.816], [1.926, 6.689, -9.646], [-1.967, 7.237, -9.497], [-3.584, 5.656, -9.454], [-0.274, 5.651, -9.419], [-5.74, 8.053, -7.845], [-3.899, 9.547, -7.718], [-1.907, 8.359, -7.514], [-1.928, 2.628, -7.701], [-3.747, 4.127, -7.649], [-0.018, 4.006, -7.727], [-1.877, 6.818, -5.749], [-5.783, 6.799, -5.819], [-1.933, 1.342, -5.75], [-3.812, 5.489, -5.746], [-0.027, -0.004, -5.778], [0.015, 5.391, -5.786], [-3.846, 4.08, -3.846], [-3.846, 9.519, -3.846], [0.0, 4.08, -3.846], [-1.923, 8.159, -3.846], [1.923, 2.72, -3.846], [-1.923, 2.72, -3.846], [-1.923, 6.8, -1.923], [-5.77, 6.8, -1.923], [-1.923, 1.36, -1.923], [-3.846, 5.44, -1.923], [0.0, 0.0, -1.923], [0.0, 5.44, -1.923], [-3.846, 4.08, 0.0], [-3.846, 9.519, 0.0], [0.0, 4.08, 0.0], [-1.923, 8.159, 0.0], [1.923, 2.72, 0.0], [-1.923, 2.72, 0.0], [-1.923, 6.8, 1.923], [-5.77, 6.8, 1.923], [-1.923, 1.36, 1.923], [-3.846, 5.44, 1.923], [0.0, 0.0, 1.923], [0.0, 5.44, 1.923], [-3.846, 4.08, 3.846], [-3.846, 9.519, 3.846], [0.0, 4.08, 3.846], [-1.923, 8.159, 3.846], [1.923, 2.72, 3.846], [-1.923, 2.72, 3.846], [-1.924, 6.802, 5.775], [-5.77, 6.798, 5.763], [-1.903, 1.358, 5.767], [-3.846, 5.441, 5.752], [0.011, -0.016, 5.776], [0.006, 5.449, 5.784], [-3.845, 4.05, 7.64], [1.915, 2.728, 7.675], [-1.9, 2.736, 7.673], [-3.846, 9.509, 7.711], [-1.916, 8.127, 7.721], [0.02, 4.112, 7.732], [-3.86, 5.441, 9.508], [-5.78, 6.782, 9.566], [3.818, 5.446, 9.63], [-1.922, 1.446, 9.63], [-1.902, 6.746, 9.655], [0.078, 5.414, 9.724], [-4.105, 4.174, 11.442], [-1.879, 2.878, 11.532], [-5.61, 7.985, 11.569], [-2.03, 8.051, 11.599], [-3.855, 9.604, 11.604], [0.175, 4.14, 11.792], [-4.933, 5.914, 13.049], [-0.083, 1.291, 13.478], [-2.137, 5.097, 13.44], [0.155, 7.298, 13.445], [-3.646, 8.348, 14.106], [-1.901, 2.842, 15.9], [-4.63, 4.936, 15.899], [0.885, 4.75, 15.911], [-1.714, 6.846, 16.067], [-0.009, 1.436, 17.916], [-3.722, 8.269, 17.988], [-1.845, 4.852, 18.57], [0.1, 7.568, 18.545], [1.477, 4.531, 18.953], [-5.223, 5.206, 18.932], [-2.36, 7.261, 20.776], [-1.352, 2.456, 20.752], [-3.786, 10.3, 21.18], [-5.71, 7.58, 21.166], [-3.833, 4.187, 21.76], [0.101, 5.536, 21.785], [-2.898, 7.631, 23.805], [2.068, 4.113, 23.786], [-5.783, 5.598, 23.783], [-0.816, 2.074, 23.774], [-3.85, 4.154, 25.761], [0.136, 5.547, 25.786], [-5.706, 7.591, 26.475], [-3.785, 10.299, 26.449], [-2.38, 7.298, 26.843], [-1.351, 2.422, 26.771]]}}], "notes_on_the_results": {"notes": ["the search could add or remove atoms at the chemical potentials given, as if from a reservoir, and the interface energy includes what that gained; had the two crystals been their only source, with pure elements left over, the same cells would give 1.30 J/m², or less if those elements reacted in turn"]}, "run_times": ["structure search with the learned potential PET-MAD (113 atoms): 678 s on 16 vCPUs (AMD EPYC).", "r²SCAN relaxation in our DFT code (113 atoms): 159 s on 16 vCPUs (AMD EPYC).", "r²SCAN single point in our DFT code (113 atoms): 302 s on 16 vCPUs (AMD EPYC)."]}